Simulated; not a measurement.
{"formula": "Ag3Sb", "space_group": "Pmmn", "property": "Seebeck coefficient against doping and temperature", "of": {"carriers": "electrons"}, "method": {"name": "Boltzmann equation at a constant relaxation time, on r²SCAN's bands with spin–orbit coupling", "program": "The DFT code and BoltzTraP2 26.3.1", "known_error": "In our tests on six undoped semimetals at 300 K, it had the wrong sign in four, and missed the measured coefficients by 9 to 177 μV/K. In later tests with the DFT code on ScAs and WSi₂, whose bands overlap by over 1 eV, it had the right signs, and missed their small coefficients by up to 7 μV/K. Our only test on a doped crystal whose bands overlap by over 0.1 eV in r²SCAN was Cu₃SbSe₄, which is really a semiconductor, and there it missed measured coefficients by up to 340 μV/K."}, "notes": ["Each mass is that of one parabolic band with as many electrons and the same conductivity or Seebeck coefficient. Those are of the electrons alone, and count the undoped crystal's own among them.", "The values without an axis are for grains of all orientations side by side.", "While one sign of carrier conducts, the coefficient depends on how the relaxation time changes with energy, and not on its length. The second set of values has scattering in proportion to the density of states, which in doped crystals missed measurements by more, nearly always falling short, and sometimes had the wrong sign. Among undoped semimetals it had the measured sign in CoSi, NbP, NbAs, TaAs and ScAs, but on r²SCAN's bands not in Fe₂VAl.", "Doping only moves the Fermi level in the static crystal's bands, which is crude at 10²¹ per cm³. Phonon drag and polarons are left out, and whether the crystal can be so doped or so heated isn't calculated."], "caution": "Some of these results are doubtful; see the notes after them.", "structure": {"origin_choice": 2, "cell": {"a": 4.873, "b": 5.999, "c": 5.326}, "sites": [["Ag", "2a", 0.25, 0.25, 0.1734], ["Ag", "4e", 0.25, 0.0016, 0.6537], ["Sb", "2b", 0.25, 0.75, 0.1713]], "relaxed_in": "r²SCAN", "starting_structure": "a measured one from the Crystallography Open Database"}, "values": {"seebeck_coefficient_microvolt_per_K": null}, "ground_state": {"method": "r²SCAN", "program": "dft", "energy_above_hull_meV_per_atom": 44, "magnetic_order": "none"}, "notes_on_the_results": {"notes": ["The interpolation misses further points by about 20 meV, which is more than our check allows. So the figures are only a guide, and aren't counted as this crystal's values.", "The undoped crystal's own electrons and holes change the coefficient by 10 μV/K or more up to 10²¹ per cm³ at 300 K, up to 10²¹ at 600 K and up to 10²¹ at 900 K, and the second set's often at heavier doping and lower temperature too. Those values, of which some even have their sign reversed, hang on the overlap, and on giving electrons and holes the same relaxation time. r²SCAN can close a real gap.", "The bands have an overlap of 0.66 eV, against an overlap of 0.70 eV without spin–orbit coupling. A narrow gap or an overlap can change much with the method, and these results with it.", "Within 0.3 eV of their bottom, the conduction bands have minima at a point near k = (0.4, 0, 0.5) (2 valleys), at a point near k = (0.18, 0.05, 0.15) (4 valleys, 0.09 eV higher), at a point near k = (0.46, 0.38, 0) (4 valleys, 0.17 eV higher), at a point near k = (0.08, 0, 0.01) (2 valleys, 0.20 eV higher) and further off at other points. Here k is in the reciprocal axes of the conventional cell. Valleys with a barrier of under 15 meV between them count as one.", "BoltzTraP2 interpolated the bands from 814 k-points that symmetry leaves distinct, and misses further points in and around the overlap by about 20 meV.", "If the real crystal has a gap, even HSE06 may leave it too narrow or closed, since the structure was relaxed without one, which can move the bonds that set it.", "The undoped values hang on the overlap, and the coefficient above all on the assumption that electrons and holes have the same relaxation time. At 300 and 900 K the two sets disagree even in its sign, so the bands alone don't settle it.", "The highest power factor is sought among the dopings of 10¹⁷ to 10²¹ per cm³ that give the coefficient the carriers' own sign, and leave the Fermi level within 0.5 eV of the overlap. At 300, 600 and 900 K it is still rising at one of those limits. At 300, 600 and 900 K its coefficient is under 100 μV/K in size, so the carriers' own conduction of heat would leave a poor thermoelectric."]}, "run_times": {"this_property": ["r²SCAN+SOC single point with band energies, 5 runs (8 atoms, 336 k-points): from 23 s (bands at 54 k-points) to 62 s (bands at 253 k-points) on 16 vCPUs (AMD EPYC), summing to 3.6 min.", "BoltzTraP2, band interpolation and Boltzmann transport (8 atoms, 7 bands, 814 irreducible k-points): 33 s on 4 vCPUs (AMD EPYC).", "BoltzTraP2, band interpolation and search for valleys (8 atoms, 7 bands, 814 irreducible k-points): 29 s on 4 vCPUs (AMD EPYC).", "Together these used 61 vCPU-minutes."]}}